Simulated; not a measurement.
{"formula": "Sc2RhPtGa4", "space_group": "Amm2", "property": "relaxed structure and formation energy", "method": {"name": "r²SCAN", "program": "dft", "known_error": "On alloys and other crystals with few anions or none in our tests, it missed measured formation enthalpies by 0.05 eV per atom and volumes by 1.5% on average. Its competing phases and elements may have used any of our builds. Put on one zero, their energies agreed within 0.13 meV per atom in nine of ten, but about one magnetic run in fifty ended in another state."}, "notes": ["A learned potential took the relaxation's first steps, and DFT finished it. No distortion of lower symmetry was looked for, except any that an order of spins or orbitals brings, so the crystal may be unstable against one.", "The values with spin–orbit coupling rest on a further run, with no atom moved. All the others leave it out.", "The hull is built from a list of measured and predicted phases of these elements, in the same method. Most of those were relaxed by a learned potential and then loosely by DFT, which in a few left the potential's cell as it was.", "In our tests the cohesive energies of 22 transition metals missed by 0.4 eV per atom on average, and a compound carries its elements' errors in proportion.", "The states at the Fermi level are averaged over about 0.1 eV.", "A label such as Sc1 counts that element's sites, in the structure's order.", "The formation energy is relative to hcp Sc (ferromagnetic in r²SCAN, unlike the real metal; the moments lower that metal by about 40 meV per Sc atom), fcc Rh, fcc Pt and α-Ga.", "Our list of phases has no other structure of this formula, so none was compared."], "values": {"formation_energy_eV_per_atom": -0.881, "energy_above_hull_meV_per_atom": 18, "cohesive_energy_eV_per_atom": 4.7, "band_gap_eV": 0.0, "states_at_fermi_level_per_eV_per_atom": 0.5, "unenhanced_sommerfeld_coefficient_mJ_per_K2_per_mol_of_atoms": 1.18, "density_g_per_cm3": 8.29, "volume_Å3_per_atom": 16.7, "magnetic_order": "none", "formation_energy_with_spin_orbit_eV_per_atom": -0.878, "band_gap_with_spin_orbit_eV": 0.0, "states_at_fermi_level_with_spin_orbit_per_eV_per_atom": 0.5, "dimensions_of_bonding": 3, "is_polar": true, "nearest_neighbours_Å": {"Rh–Ga": 2.52, "Pt–Ga": 2.56, "Sc–Rh": 2.76, "Sc–Pt": 2.8}, "neighbours": {"Sc1": "3 Rh (1 at 2.76 and 2 at 2.97 Å), 10 Ga (4 at 2.91, 2 at 3.09 and 4 at 3.21 Å), 2 Pt at 3.48 Å and 2 Sc at 3.64 Å", "Sc2": "3 Pt (1 at 2.80 and 2 at 2.94 Å), 10 Ga (4 at 2.92, 2 at 3.07 and 4 at 3.25 Å), 2 Rh at 3.47 Å and 2 Sc at 3.64 Å", "Rh": "6 Ga (2 at 2.52 and 4 at 2.57 Å) and 3 Sc (1 at 2.76 and 2 at 2.97 Å)", "Pt": "6 Ga (2 at 2.56 and 4 at 2.59 Å) and 3 Sc (1 at 2.80 and 2 at 2.94 Å)", "Ga1": "1 Pt at 2.56 Å, 2 Rh at 2.57 Å, 2 Ga at 2.58 and 2.62 Å and 5 Sc (2 at 2.92, 1 at 3.09 and 2 at 3.21 Å) [2 more Ga at 3.20 Å]", "Ga2": "1 Rh at 2.52 Å, 2 Pt at 2.59 Å, 2 Ga at 2.62 and 2.65 Å and 5 Sc (2 at 2.91, 1 at 3.07 and 2 at 3.25 Å) [2 more Ga at 3.20 Å]"}, "shortest_distances_of_other_pairs_Å": {"Rh–Pt": 3.99}, "lowest_mixture_of_other_formulas": [{"formula": "Sc2Rh3Ga9", "space_group": "C2/c", "share_of_atoms": 0.404, "formation_energy_eV_per_atom": -0.7, "structure_is_from": "Alexandria"}, {"formula": "ScPtGa", "space_group": "Pnma", "share_of_atoms": 0.303, "formation_energy_eV_per_atom": -1.152, "structure_is_from": "the Materials Project"}, {"formula": "Sc3PtGa5", "space_group": "P-62m", "share_of_atoms": 0.216, "formation_energy_eV_per_atom": -0.868, "structure_is_by_analogy": true}, {"formula": "ScRh2Ga", "space_group": "Fm-3m", "share_of_atoms": 0.077, "formation_energy_eV_per_atom": -1.038, "structure_is_from": "the Materials Project"}], "energy_above_that_mixture_meV_per_atom": 18}, "structure": {"cell": {"a": 6.54, "b": 4.208, "c": 9.711}, "sites": [["Sc", "2a", 0, 0, 0], ["Sc", "2b", 0.5, 0, 0.1654], ["Rh", "2a", 0, 0, 0.2844], ["Pt", "2b", 0.5, 0, 0.8774], ["Ga", "4c", 0.1971, 0, 0.7109], ["Ga", "4c", 0.2972, 0, 0.4501]], "relaxed_in": "r²SCAN", "before_relaxation": {"source": "a calculated one from the Open Quantum Materials Database", "space_group": "Amm2", "cell": {"a": 6.611, "b": 4.214, "c": 9.775}, "sites": [["Sc", "2a", 0, 0, 0], ["Sc", "2b", 0.5, 0, 0.1615], ["Rh", "2a", 0, 0, 0.2827], ["Pt", "2b", 0.5, 0, 0.8744], ["Ga", "4c", 0.1983, 0, 0.7091], ["Ga", "4c", 0.2966, 0, 0.4476]]}}, "notes_on_the_results": {"notes": ["The relaxed crystal is itself among the listed phases, one from OQMD.", "No lower state came from starting with parallel or opposed spins."]}, "run_times": {"relaxation_and_ground_state": ["The learned potential PET-MAD, first guess at the structure, which DFT may not use (8 atoms): 15 s on 4 vCPUs (AMD EPYC).", "r²SCAN single point, 8 runs (8 atoms): from 12 s (72 k-points, spin-polarised) to 38 s (750 k-points) on 4 vCPUs (AMD EPYC), summing to 2.9 min.", "r²SCAN single point, 4 runs (16 atoms, spin-polarised, light settings): from 15 s (120 k-points) to 25 s (144 k-points) on 16 vCPUs (AMD EPYC), summing to 76 s.", "r²SCAN relaxation (8 atoms, 288 k-points, 6 steps): 15 s on 16 vCPUs (AMD EPYC).", "r²SCAN single point with band energies (8 atoms, 320 k-points, bands at 286 k-points): 16 s on 16 vCPUs (AMD EPYC).", "r²SCAN single point with density of states (8 atoms, 162 k-points, 1,296-point k-mesh for the density of states): 11 s on 16 vCPUs (AMD EPYC).", "r²SCAN+SOC single point with density of states (8 atoms, 162 k-points, 1,296-point k-mesh for the density of states): 28 s on 16 vCPUs (AMD EPYC).", "Together these used 52 vCPU-minutes."]}}